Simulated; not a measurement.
{"film": "amorphous SiBCN with 8% H", "guest": "Ge", "method": "Plane-wave PAW DFT in our DFT code, at Γ, in fixed periodic cells with one added atom of the guest. Many starts were proposed by a learned potential, and r²SCAN found every structure here, with a cutoff of 330 eV, coarse grids and a held total spin. Energies are single points at those structures, with a free spin and the program's search for lower electronic states, in r²SCAN, r²SCAN+rVV10 and PBEsol at 570 eV, and in HSE06 and DD-PBE0 at 510 eV. (The cutoffs are smooth, and the program's warnings quote their upper ends, 10% higher.) Another method may prefer another site, spin or path than r²SCAN's. DD-PBE0 is PBE0 with 1/ε∞ of exact exchange, here 0.27. A full shell with a wide gap was tested for a magnetic state only in r²SCAN. There is no spin–orbit coupling, and no thermal or zero-point term. A cell's highest filled and lowest empty Kohn–Sham levels are given where they lie at the guest, shifted for its images, which can put them outside the gap.", "cells": "The film is modelled by 5 periodic cells, with no surface, which were chosen from 12 for a low energy and a wide gap. Each was built from chosen groups, with no dangling bond, by Wooten, Winer and Weaire's bond switching on our own rough springs, at a chosen 2.3 g/cm³, so its chemistry is assumed, and a deposited film has more defects. The learned potential PET-MAD-S 1.6 then relaxed each, with or without a brief anneal, and kept whichever of 20 or more local disturbances lowered it, and r²SCAN+rVV10 relaxed it to zero stress. This record uses 3 of them. Once relaxed, the first has a threefold Si, a twofold B and two threefold C, and the second a twofold N.", "check_against_measurements": "We found no measured energy of solution or charge level to check these against. Ten ions' bonds in silica, two silicate glasses and As₂Se₃ were a mean of 3.7% from those in X-ray absorption, and mostly too long, which missed our mark of 3%. The measured ions have compensating charges nearby, which these lack, and six are in a glass of another composition.", "known_errors": "Cells scatter by a median 0.14 eV, and in 10 trials another seed's first search moved the stablest energy by a mean of 0.15 eV (each about 6% of a typical one), and at worst by 0.65 eV. In cells four times as large, 9 energies at charge +1 moved by a mean of 0.02 eV (about 1%), 16 at +2 by 0.10 eV (2%), and 10 at higher charges by 0.25 eV (5%), and at worst by 0.53 eV. About a tenth of charged sites have a potential that is centred away from the guest, and can be further off. VASP's r²SCAN, at the same structures, differed from 21 energies of solution by a mean of 0.04 eV (1.5%). A search twice as hard found a site over 0.1 eV lower for 16 of 81 charges, and ended that much higher for 3. Real films have rarer and deeper sites, and other defects, than a few small cells do, and their density may differ.", "film_alone": {"atoms_in_a_cell": {"Si": 28, "B": 24, "N": 54, "C": 8, "H": 10}, "density_g_per_cm3": 2.4, "r²SCAN_permittivity_at_Γ_as_a_median_of_three_cells": {"static": 6.78, "optical": 3.76}, "gap_at_Γ_eV": {"r²SCAN": 2.57, "r²SCAN+rVV10": 2.55, "PBEsol": 2.1, "HSE06": 3.32, "DD-PBE0": 4.23}, "flaws_summed_over_these_cells": {"Si with 3 bonds": 1, "Si with 5 bonds": 1, "B with 2 bonds": 1, "N with 4 bonds": 4, "C with 3 bonds": 2, "N with 2 bonds": 1, "B with 4 bonds": 2}}, "definitions": "An energy of solution is that of moving one atom from its own crystal (diamond-type Ge, relaxed in each semilocal method on a dense mesh), or from the vacuum, to the lowest site found in a cell. Any electrons go to or from the middle of that method's gap. A real contact sets another Fermi level, and each eV higher adds the charge × 1 eV, so a negative energy needn't mean that the metal dissolves. A charge is the whole cell's, and needn't be the guest's oxidation state. Its images are corrected by Kumagai and Oba's scheme. Charges from 0 to +4 were tried. A learned potential relaxed over 100 starts in a cell, in its voids and its bonds, and at each charge r²SCAN relaxed the lowest few and some others. In cell 2 r²SCAN also started from low sites found there for Mn, Zn and Sn. In cell 3 r²SCAN also started from low sites found there for Ga. The guest replaces no atom, so a slow reaction with the film could end lower. A charge has values only if r²SCAN leaves no loose electron, hole or spin in the film in at least half of the cells, though the film's own bonds may take up or give a pair of electrons. A level under 0 or over the gap lies in a band. Two of the film's atoms count as bonded up to 0.33 Å over their covalent radii's sum, unless both are Si, Ge, B or P and they share two or more N, O or C neighbours. A bond is listed as broken or made only if their distance also changes by over 0.5 Å, and a metal's contacts with metals, Si or Ge aren't listed.", "stablest_charge_at_mid-gap": {"r²SCAN": "0", "r²SCAN+rVV10": "0", "PBEsol": "0", "HSE06": "0", "DD-PBE0": "0"}, "its_mean_energy_of_solution_eV": {"from_its_crystal": {"r²SCAN+rVV10": -0.68, "PBEsol": -0.39}, "from_the_free_atom": {"r²SCAN": -4.42, "r²SCAN+rVV10": -4.74, "PBEsol": -4.54, "HSE06": -4.19, "DD-PBE0": -4.2}}, "references'_moments_μB": {"the_free_atom": 2.0}, "mean_charge_levels_over_the_valence_edge_eV": {"r²SCAN": {"+4/+2": -0.65, "+2/0": 0.28}, "r²SCAN+rVV10": {"+4/+2": -0.63, "+2/0": 0.28}, "PBEsol": {"+4/+2": -0.38, "+2/0": 0.15}, "HSE06": {"+4/+2": 0.0, "+2/0": 0.84}, "DD-PBE0": {"+4/+2": 0.46, "+2/0": 1.31}}, "methods_agree_on": {"the_stablest_charge": true, "the_sign_from_its_crystal": true, "the_sign_from_the_free_atom": true}, "by_charge": {"0": {"mean_from_its_crystal_eV": {"r²SCAN+rVV10": -0.68, "PBEsol": -0.39}, "mean_from_the_free_atom_eV": {"r²SCAN": -4.42, "r²SCAN+rVV10": -4.74, "PBEsol": -4.54, "HSE06": -4.19, "DD-PBE0": -4.2}, "r²SCAN_lowest_sites": {"cell 1": {"film's_bonds_changed": {"broken": {"Si–N": 6, "Si–C": 2, "B–C": 1}, "made": {"Si–N": 3, "Si–C": 2, "Si–Si": 2, "B–N": 2, "C–N": 1}}, "neighbours_Å": "N 2.00, N 2.14, N 2.22", "guest's_Bader_charge_e": 1.09, "cell's_moment_μB": 0}, "cell 2": {"from_its_crystal_eV": -0.24, "film's_bonds_changed": {"broken": {"Si–N": 8, "B–C": 2, "B–N": 4, "N–H": 1}, "made": {"Si–N": 7, "Si–B": 1, "B–N": 6, "N–H": 1}}, "neighbours_Å": "N 1.95, C 1.98", "guest's_Bader_charge_e": 0.95, "cell's_moment_μB": 0, "lowest_empty_level": {"over_the_film's_valence_edge_eV": 2.16, "share_on_the_guest": 0.39}}, "cell 3": {"from_its_crystal_eV": 0.48, "film's_bonds_changed": {"broken": {"Si–N": 1, "N–H": 1}, "made": {"Si–H": 1}}, "neighbours_Å": "N 1.91, N 2.21", "guest's_Bader_charge_e": 1.16, "cell's_moment_μB": 0, "atoms_within_3.6_Å_of_the_guest_xyz": "N 1.38 1.23 0.49; N -1.39 0.08 1.72; H -1.04 -0.77 2.16; N 2.35 -1.31 0.30; N -2.66 -1.08 -0.46; Si 2.88 0.47 0.12; B -2.81 -0.46 1.03; B -2.00 -2.27 -0.84; N -1.20 -2.96 0.17; Si 1.22 2.65 1.43; H -2.01 2.61 0.53; B 2.09 -2.36 1.37; Si -1.06 1.42 2.96; N -0.39 2.74 2.13"}}}, "+2": {"mean_from_its_crystal_eV": {"r²SCAN+rVV10": 1.32, "PBEsol": 1.41}, "mean_from_the_free_atom_eV": {"r²SCAN": -2.42, "r²SCAN+rVV10": -2.74, "PBEsol": -2.74, "HSE06": -2.55, "DD-PBE0": -2.59}, "r²SCAN_lowest_sites": {"cell 1": {"from_its_crystal_eV": 0.31, "charge_correction_in_that_eV": 0.71, "film's_bonds_changed": {"broken": {"Si–N": 1, "Si–C": 1, "B–C": 1}, "made": {"Si–C": 2, "Si–N": 1, "B–N": 1}}, "neighbours_Å": "N 1.87, C 1.99, N 2.04, Si 2.39", "guest's_Bader_charge_e": 0.99, "cell's_moment_μB": 0}, "cell 2": {"charge_correction_in_that_eV": 0.3, "film's_bonds_changed": {"broken": {"Si–N": 8, "B–C": 2, "B–N": 4, "N–H": 1}, "made": {"Si–N": 7, "Si–B": 1, "B–N": 5, "C–N": 1, "N–H": 1}}, "neighbours_Å": "N 1.96, C 1.98", "guest's_Bader_charge_e": 0.98, "cell's_moment_μB": 0, "atoms_within_3.6_Å_of_the_guest_xyz": "N 1.28 0.10 1.48; C -1.15 -0.73 1.43; B 2.23 -0.85 1.04; Si 0.16 -0.45 2.67; N 1.99 -2.19 0.48; B -2.61 -0.18 1.47; Si -1.58 -2.48 1.13; H 2.44 0.75 -1.99; B 0.94 -3.21 0.60; N -0.19 3.36 -0.53; N -2.99 0.75 -1.75; B 1.15 3.37 -0.27"}, "cell 3": {"charge_correction_in_that_eV": 0.96, "film's_bonds_changed": {"broken": {"B–N": 1}}, "neighbours_Å": "N 1.85, N 2.20", "guest's_Bader_charge_e": 1.14, "cell's_moment_μB": 0, "lowest_empty_level": {"over_the_film's_valence_edge_eV": 0.5, "share_on_the_guest": 0.58}, "atoms_within_3.6_Å_of_the_guest_xyz": "N -1.20 -1.29 0.59; N -1.26 1.80 -0.02; B -0.64 -2.69 0.74; H 1.78 0.30 2.31; Si -2.52 1.50 1.23; Si -2.89 -0.99 0.98; B -0.60 3.19 0.09; H 1.11 2.89 -1.13; Si -2.61 1.58 -1.30; H -0.99 -2.94 -1.29; N -3.39 0.46 -0.10; N -0.70 -3.44 -0.46; C -2.62 0.18 2.45"}}}, "+4": {"mean_from_its_crystal_eV": {"r²SCAN": 5.32, "r²SCAN+rVV10": 5.12, "PBEsol": 4.28}, "mean_from_the_free_atom_eV": {"r²SCAN": 1.44, "r²SCAN+rVV10": 1.07, "PBEsol": 0.13, "HSE06": 0.77, "DD-PBE0": 0.73}, "r²SCAN_lowest_sites": {"cell 1": {"from_its_crystal_eV": 4.73, "charge_correction_in_that_eV": 3.0, "film's_bonds_changed": {"broken": {"Si–N": 2, "B–C": 1}, "made": {"Si–N": 1, "B–N": 2, "C–N": 1}}, "guest's_Bader_charge_e": 0.84, "cell's_moment_μB": 0, "lowest_empty_level": {"over_the_film's_valence_edge_eV": -0.11, "share_on_the_guest": 0.3}}, "cell 2": {"from_its_crystal_eV": 5.24, "charge_correction_in_that_eV": 3.5, "film's_bonds_changed": {"broken": {"B–C": 1, "B–N": 1}, "made": {"B–N": 2, "C–N": 1}}, "neighbours_Å": "N 2.08, N 2.12, N 2.13, B 2.58", "guest's_Bader_charge_e": 1.2, "cell's_moment_μB": 0}, "cell 3": {"from_its_crystal_eV": 5.99, "charge_correction_in_that_eV": 3.45, "film's_bonds_changed": {"broken": {"Si–N": 1}, "made": {"Si–N": 3}}, "guest's_Bader_charge_e": 2.07, "cell's_moment_μB": 0, "lowest_empty_level": {"over_the_film's_valence_edge_eV": 0.28, "share_on_the_guest": 0.25}, "atoms_within_3.6_Å_of_the_guest_xyz": "N 0.63 -1.29 1.14; N 0.22 -0.88 -1.65; N -1.82 0.57 0.05; N 0.12 1.98 -0.17; B -1.30 1.72 -0.97; H 0.89 2.20 -0.82; B -1.87 0.76 1.62; B -0.55 -0.18 -2.75; B 1.79 -2.07 0.74; B 1.57 -1.51 -1.81; N -1.10 1.06 -2.41; N -1.63 -0.44 2.39; Si -0.61 -1.84 2.23; C 2.60 -1.54 -0.64; Si -0.38 -2.79 -1.62; N -1.92 -2.71 -0.89; B -2.56 -2.38 0.40"}}}}, "charges_with_no_value": {"+1": "In r²SCAN a hole lies in the film, or in a new bond between its anions, in most or all of the cells.", "+3": "In r²SCAN a hole lies in the film, or in a new bond between its anions, in most or all of the cells."}, "doubts": ["Some of these results are doubtful; see the notes after them."], "notes_on_the_results": {"doubts": ["No lower charge than the stablest was tried.", "At charge 0 in cell 1, the guest binds to or undoes a flaw of the cell's own (C with 3 bonds, N with 4 bonds, Si with 3 bonds, Si with 5 bonds), which may hold some of the charge, and may be rarer in a real film.", "At charge 0 in cell 1, the film ends 0.13 eV lower in r²SCAN once the guest is taken out again, and that gain isn't counted.", "At charge 0 in cell 2, the guest binds to or undoes a flaw of the cell's own (N with 2 bonds), which may hold some of the charge, and may be rarer in a real film.", "At charge 0 in cell 2, the film ends 4.09 eV lower in r²SCAN once the guest is taken out again, and that gain isn't counted.", "At charge 0 in cell 3, the guest binds to or undoes a flaw of the cell's own (N with 4 bonds), which may hold some of the charge, and may be rarer in a real film.", "At charge 0, the cells' sites rank quite differently in PBEsol than in r²SCAN, so the mean there is probably too high, and its levels unsure.", "At charge +2 in cell 1, the guest binds to or undoes a flaw of the cell's own (C with 3 bonds, N with 4 bonds, Si with 3 bonds, Si with 5 bonds), which may hold some of the charge, and may be rarer in a real film.", "At charge +2 in cell 2, the guest binds to or undoes a flaw of the cell's own (N with 2 bonds), which may hold some of the charge, and may be rarer in a real film.", "At charge +2 in cell 2, the film is close to its structure at another charge, which ends 4.09 eV lower in r²SCAN once the guest is taken out, and that gain isn't counted here either.", "At charge +2 in cell 3, the guest binds to or undoes a flaw of the cell's own (B with 4 bonds), which may hold some of the charge, and may be rarer in a real film.", "At charge +2, the cells' sites rank quite differently in PBEsol than in r²SCAN, so the mean there is probably too high, and its levels unsure.", "At charge +4 in cell 1, the guest binds to or undoes a flaw of the cell's own (C with 3 bonds, Si with 3 bonds, Si with 5 bonds), which may hold some of the charge, and may be rarer in a real film.", "At charge +4 in cell 2, the guest binds to or undoes a flaw of the cell's own (N with 2 bonds), which may hold some of the charge, and may be rarer in a real film.", "At charge +4 in cell 2, a site that was lower only by the film's own settling was passed over.", "At charge +4 in cell 2, the film ends 0.77 eV lower in r²SCAN once the guest is taken out again, and that gain isn't counted."]}, "run_times": ["the guest's starting places, by geometry alone, 3 runs: 35 to 39 s each on 4 vCPUs (Intel Xeon).", "relaxations with a learned potential, and not DFT, 30 runs (125 atoms): 5 to 29 s each on one shared H100.", "relaxations at each charge, in r²SCAN at the searches' cutoff, in our DFT code, 3 runs (125 atoms): 2,488 to 9,187 s each on 8 vCPUs (Intel Xeon).", "relaxations at each charge, in r²SCAN at the searches' cutoff, in our DFT code, 8 runs (125 atoms): 52 to 313 s each on 4 vCPUs (AMD EPYC, AMD EPYC 9755).", "single points in r²SCAN, then r²SCAN+rVV10, then PBEsol, with the search for lower states, in our DFT code, 12 runs (124 to 125 atoms): 41 to 162 s each on 8 vCPUs (AMD EPYC, AMD EPYC 9755, Intel Xeon 6975P-C).", "single points in HSE06, then DD-PBE0, with the search for lower states, in our DFT code, 3 runs (124 atoms): 13 to 15 s each on one H200.", "relaxations of the film with the guest taken out, in r²SCAN at the searches' cutoff, in our DFT code, 7 runs (124 atoms): 167 to 470 s each on 4 vCPUs (AMD EPYC, AMD EPYC 9755).", "single points in r²SCAN, with the search for lower states, in our DFT code, 7 runs (124 atoms): 49 to 233 s each on 8 vCPUs (AMD EPYC 9755).", "single points in HSE06, then DD-PBE0, with the search for lower states, in our DFT code, 9 runs (125 atoms): 17 to 28 s each on one H100.", "the free atom in r²SCAN, in our DFT code (1 atoms): 193 s on 8 vCPUs (AMD EPYC).", "the free atom in r²SCAN+rVV10, in our DFT code (1 atoms): 156 s on 8 vCPUs (AMD EPYC).", "the free atom in PBEsol, in our DFT code (1 atoms): 48 s on 8 vCPUs (AMD EPYC).", "the free atom in HSE06, in our DFT code (1 atoms): 116 s on 8 vCPUs (AMD EPYC).", "the free atom in DD-PBE0, in our DFT code (1 atoms): 61 s on 8 vCPUs (AMD EPYC).", "the guest's own crystal, relaxed in r²SCAN, in our DFT code (2 atoms): 9 s on 8 vCPUs (AMD EPYC).", "the guest's own crystal, relaxed in r²SCAN+rVV10, in our DFT code (2 atoms): 16 s on 8 vCPUs (AMD EPYC).", "the guest's own crystal, relaxed in PBEsol, in our DFT code (2 atoms): 8 s on 8 vCPUs (AMD EPYC)."]}